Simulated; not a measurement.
{"formula": "C20H14O2S2", "space_group": "C2/c", "property": "relaxed structure and formation energy", "method": {"name": "r²SCAN+rVV10", "program": "dft", "known_error": "On molecular and organic crystals with hydrogen in our tests, none with a Hubbard U, it put 14 formation energies 0.1 eV per atom below their measured enthalpies, and made volumes 5% too small, on average. Its competing phases and elements may have used any of our builds. Put on one zero, their energies agreed within 0.13 meV per atom in nine of ten, but about one magnetic run in fifty ended in another state."}, "notes": ["The hull is built from a list of measured and predicted phases of these elements, in the same method. Most of those were relaxed by a learned potential and then loosely by DFT, which in a few left the potential's cell as it was.", "The formation energy leaves out zero-point energy, which matters with so much hydrogen.", "The cohesive energy is relative to free atoms, and not to free molecules.", "An organic compound can lie far above the hull and still keep, since its bonds change only over high barriers.", "The groups are judged by their atoms' distances, and leave out bonds to metals.", "A label such as C1 counts that element's sites, in the structure's order.", "The formation energy is relative to graphite, H₂ molecules, O₂ molecules and orthorhombic S₈.", "Our list of phases has no other structure of this formula, so none was compared.", "In a crystal of molecules, the gap in r²SCAN+rVV10 was typically 35 to 45% narrower than by G₀W₀ in our tests."], "values": {"formation_energy_eV_per_atom": -0.058, "energy_above_hull_meV_per_atom": 196, "cohesive_energy_eV_per_atom": 5.29, "band_gap_eV": 2.37, "gap_is_direct": false, "least_direct_gap_eV": 2.39, "density_g_per_cm3": 1.5, "volume_Å3_per_atom": 10.23, "magnetic_order": "none", "covalent_groups_of_non_metals_per_formula_unit": {"C20H14O2S2": 1}, "dimensions_of_bonding": 0, "is_polar": false, "nearest_neighbours_Å": {"C–H": 1.08, "C–O": 1.25, "C–C": 1.35, "C–S": 1.72}, "neighbours": {"C1": "1 C at 1.41 Å and 2 S at 1.72 Å", "C2, C4 and C8": "3 C at 1.40 to 1.48 Å", "C3": "2 C at 1.35 and 1.49 Å (127° apart) and 1 S at 1.74 Å", "C5": "1 O at 1.25 Å and 2 C at 1.44 and 1.48 Å", "C6, C9, C10 and C11": "1 H at 1.08 Å and 2 C at 1.38 to 1.40 Å (C–C–C 119 to 122°)", "C7": "3 H at 1.09 Å and 1 C at 1.49 Å", "H1, H2, H3, H4, H5, H6 and H7": "1 C at 1.08 to 1.09 Å", "O": "1 C at 1.25 Å", "S": "2 C at 1.72 and 1.74 Å (97° apart)"}, "lowest_mixture_of_other_formulas": [{"formula": "C", "share_of_atoms": 0.461}, {"formula": "CH4", "space_group": "I-43m", "share_of_atoms": 0.329, "formation_energy_eV_per_atom": -0.258, "structure_is_from": "the Materials Project"}, {"formula": "H2O", "space_group": "R-3", "share_of_atoms": 0.158, "formation_energy_eV_per_atom": -1.067, "structure_is_from": "the Materials Project"}, {"formula": "S", "share_of_atoms": 0.053}], "energy_above_that_mixture_meV_per_atom": 196}, "structure": {"cell": {"a": 16.49, "b": 12.937, "c": 7.539, "beta": 104.78}, "sites": [["C", "4e", 0, 0.0845, 0.25], ["C", "4e", 0, 0.1935, 0.25], ["C", "8f", 0.0386, 0.1085, 0.8083], ["C", "8f", 0.0446, 0.4348, 0.2499], ["C", "8f", 0.0757, 0.2444, 0.3505], ["C", "8f", 0.0798, 0.4726, 0.7067], ["C", "8f", 0.0917, 0.2002, 0.8816], ["C", "8f", 0.0987, 0.3494, 0.3006], ["C", "8f", 0.1642, 0.4631, 0.7153], ["C", "8f", 0.1843, 0.3603, 0.3096], ["C", "8f", 0.2171, 0.4525, 0.2674], ["H", "8f", 0.0388, 0.4072, 0.6612], ["H", "8f", 0.0536, 0.265, 0.9058], ["H", "8f", 0.127, 0.2247, 0.7841], ["H", "8f", 0.1368, 0.1825, 1.0117], ["H", "8f", 0.1884, 0.3904, 0.6784], ["H", "8f", 0.2251, 0.2947, 0.3535], ["H", "8f", 0.2165, 0.0417, 0.7249], ["O", "8f", 0.1297, 0.1938, 0.4625], ["S", "8f", 0.0811, 0.012, 0.3787]], "relaxed_in": "r²SCAN+rVV10", "before_relaxation": {"source": "a measured one from the Crystallography Open Database", "space_group": "C2/c", "cell": {"a": 16.6, "b": 13.12, "c": 7.96, "beta": 109.23}, "sites": [["C", "4e", 0, 0.0912, 0.25], ["C", "4e", 0, 0.1979, 0.25], ["C", "8f", 0.038, 0.1004, 0.8074], ["C", "8f", 0.0449, 0.4357, 0.2495], ["C", "8f", 0.0752, 0.2493, 0.3528], ["C", "8f", 0.0781, 0.4748, 0.7019], ["C", "8f", 0.0906, 0.1914, 0.8838], ["C", "8f", 0.0985, 0.3524, 0.3006], ["C", "8f", 0.1618, 0.4658, 0.7094], ["C", "8f", 0.1834, 0.3619, 0.3088], ["C", "8f", 0.2147, 0.4523, 0.2632], ["H", "8f", 0.0421, 0.4191, 0.6637], ["H", "8f", 0.0615, 0.2326, 0.9453], ["H", "8f", 0.0998, 0.2306, 0.7897], ["H", "8f", 0.1446, 0.17, 0.9655], ["H", "8f", 0.1819, 0.4049, 0.6783], ["H", "8f", 0.2199, 0.3065, 0.3457], ["H", "8f", 0.2285, 0.0431, 0.7307], ["O", "8f", 0.1271, 0.2028, 0.4685], ["S", "8f", 0.0804, 0.0186, 0.3787]]}}, "measured": ["Measured at an unlisted temperature: a = 16.600 Å, b = 13.120 Å, c = 7.960 Å and β = 109.23° (Khodorkovsky et al., Acta Crystallographica C, 1998; COD 2007590). The relaxed volume is 5.0% smaller. In the measured cell, the relaxed fractional coordinates put every atom but H within 0.14 Å of its measured place, and every H within 0.52 Å. A measured place of H is often rough, above all where it was found with X-rays, which hardly see H and put it too near the atom that it is bonded to. One C atom's nearest O in the measured crystal lies at 1.20 Å, and in the relaxed one those two lie 1.25 Å apart. One C atom's 2 nearest C in the measured crystal lie at a mean of 1.39 Å, and in the relaxed one the same atoms lie at a mean of 1.42 Å. Either the calculation or the measurement may be at fault, since published coordinates are often much less sure than the cell."], "notes_on_the_results": {"notes": ["DFT reaches this structure both by itself and after a learned potential has taken the relaxation's first steps. No distortion of lower symmetry was looked for, except any that an order of spins or orbitals brings, so the crystal may be unstable against one.", "The strongest bonds, judged by their lengths, form separate C₂₀H₁₄O₂S₂ groups, and the shortest contact between those is H–H at 2.36 Å. Between atoms other than H it is C–O at 3.19 Å.", "No moments survive from a start with parallel spins.", "The band gap is indirect, from a point near k = (0, 0.4, 0) to a point near k = (0, 0, 0.27). The least direct gap lies at a point near k = (0, 0.27, 0). Here k is in the reciprocal axes of the conventional cell."]}, "run_times": {"relaxation_and_ground_state": ["The learned potential PET-MAD, first guess at the structure, which DFT may not use (76 atoms): 69 s on 4 vCPUs (AMD EPYC).", "r²SCAN+rVV10 single point, 2 runs (76 atoms, 12 k-points, spin-polarised): 25 to 27 s each on 16 vCPUs (Intel Xeon).", "r²SCAN+rVV10 relaxation, 4 runs (76 atoms): from 19 s (9 k-points, 6 steps) to 68 s (12 k-points, 17 steps) on 16 vCPUs (Intel Xeon), summing to 2.5 min.", "r²SCAN+rVV10 single point with band energies, 2 runs (76 atoms, 12 k-points): 22 s (bands at 24 k-points) and 41 s (bands at 59 k-points) on 16 vCPUs (Intel Xeon).", "Together these used 75 vCPU-minutes."]}}